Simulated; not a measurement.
{"formula": "ScZr2Au3", "space_group": "Cmmm", "property": "relaxed structure and formation energy", "method": {"name": "r²SCAN", "program": "our DFT code", "known_error": "On alloys and other crystals with few anions or none in our tests, it missed measured formation enthalpies by 0.05 eV per atom and volumes by 1.5% on average. Its competing phases and elements may have used any of our builds. Put on one zero, their energies agreed within 0.13 meV per atom in nine of ten, but about one magnetic run in fifty ended in another state."}, "notes": ["A learned potential took the relaxation's first steps, and DFT finished it. No distortion of lower symmetry was looked for, except any that an order of spins or orbitals brings, so the crystal may be unstable against one.", "The values with spin–orbit coupling rest on a further run, with no atom moved and the spins started along c. All the others leave it out. In our tests on six compounds, our DFT code and VASP differed by 0.01 eV per atom on average in the coupling's effect on the formation energy.", "The hull is built from a list of measured and predicted phases of these elements, in the same method. Most of those were relaxed by a learned potential and then loosely by DFT, which in a few left the potential's cell as it was.", "In our tests the cohesive energies of 22 transition metals missed by 0.4 eV per atom on average, and a compound carries its elements' errors in proportion.", "The states at the Fermi level are averaged over about 0.1 eV.", "A label such as Zr1 counts that element's sites, in the structure's order.", "The formation energy is relative to hcp Sc (ferromagnetic in r²SCAN, unlike the real metal; the moments lower that metal by about 40 meV per Sc atom), ω-Zr (lower in r²SCAN than its usual form) and fcc Au.", "Our list of phases has no other structure of this formula, so none was compared.", "r²SCAN can give a metal moments that are too large, or that the real one lacks, and can choose the wrong order."], "caution": "Some of these results are doubtful; see the notes after them.", "values": {"formation_energy_eV_per_atom": -0.631, "energy_above_hull_meV_per_atom": 55, "cohesive_energy_eV_per_atom": 4.91, "band_gap_eV": 0.0, "states_at_fermi_level_per_eV_per_atom": 0.63, "unenhanced_sommerfeld_coefficient_mJ_per_K2_per_mol_of_atoms": 1.5, "density_g_per_cm3": 11.41, "volume_Å3_per_atom": 19.85, "magnetic_order": "ferromagnetic", "kind_of_order_is_decided_in_this_method": false, "net_moment_μB_per_formula_unit": 1.33, "formation_energy_with_spin_orbit_eV_per_atom": -0.669, "band_gap_with_spin_orbit_eV": 0.0, "states_at_fermi_level_with_spin_orbit_per_eV_per_atom": 0.67, "dimensions_of_bonding": 3, "is_polar": false, "nearest_neighbours_Å": {"Sc–Au": 2.82, "Zr–Au": 2.82}, "neighbours": {"Sc": "8 Au (2 at 2.82, 2 at 2.85 and 4 at 3.03 Å), 2 Sc at 3.33 Å and 4 Zr (2 at 3.43 and 2 at 3.45 Å)", "Zr1": "8 Au (4 at 2.82 and 4 at 3.18 Å), 4 Sc at 3.43 Å and 2 Zr at 3.44 Å", "Zr2": "8 Au (4 at 3.06 and 4 at 3.11 Å) and 6 Zr (4 at 3.22 and 2 at 3.44 Å)", "Zr3": "8 Au (2 at 2.91, 4 at 2.93 and 2 at 2.94 Å), 2 Zr at 3.22 Å and 2 Sc at 3.45 Å", "Au1": "6 Zr (2 at 2.82, 2 at 2.91 and 2 at 3.11 Å), 2 Sc at 2.85 Å and 1 Au at 2.93 Å", "Au2": "3 Sc (1 at 2.82 and 2 at 3.03 Å), 5 Zr at 2.93 to 3.18 Å and 3 Au (2 at 3.13 and 1 at 3.22 Å)"}, "lowest_mixture_of_other_formulas": [{"formula": "ZrAu", "space_group": "P4/nmm", "share_of_atoms": 0.667, "formation_energy_eV_per_atom": -0.599, "structure_is_by_analogy": true}, {"formula": "ScAu", "space_group": "Cmcm", "share_of_atoms": 0.333, "formation_energy_eV_per_atom": -0.86, "structure_is_by_analogy": true}], "energy_above_that_mixture_meV_per_atom": 55}, "structure": {"cell": {"a": 4.815, "b": 14.383, "c": 6.88}, "sites": [["Sc", "4i", 0, 0.3299, 0], ["Zr", "2a", 0, 0, 0], ["Zr", "2d", 0, 0, 0.5], ["Zr", "4j", 0, 0.3515, 0.5], ["Au", "4l", 0, 0.5, 0.2132], ["Au", "8n", 0, 0.1805, 0.2658]], "relaxed_in": "r²SCAN", "before_relaxation": {"source": "a calculated one from the Alexandria database", "space_group": "Cmmm", "cell": {"a": 4.725, "b": 14.2, "c": 7.171}, "sites": [["Sc", "4i", 0, 0.3338, 0], ["Zr", "2a", 0, 0, 0], ["Zr", "2d", 0, 0, 0.5], ["Zr", "4j", 0, 0.3333, 0.5], ["Au", "4l", 0, 0.5, 0.2395], ["Au", "8n", 0, 0.1686, 0.2345]]}}, "notes_on_the_results": {"notes": ["The ScAu in the mixture lies 5 meV per atom below a measured form, which is in space group Pm-3m (COD 1510291).", "The magnetic order is undecided, since the lowest states are too close to rank with confidence."]}, "run_times": {"relaxation_and_ground_state": ["The learned potential PET-MAD, first guess at the structure, which DFT may not use (12 atoms): 16 s on 4 vCPUs (AMD EPYC).", "Our DFT code, r²SCAN single point, 2 runs (12 atoms): 23 s (48 k-points, spin-polarised) and 28 s (192 k-points, light settings) on 4 vCPUs.", "Our DFT code, r²SCAN single point, 11 runs (spin-polarised): from 12 s (12 atoms, 192 k-points, light settings) to 1.9 min (24 atoms, 192 k-points) on 16 vCPUs, summing to 7.0 min.", "Our DFT code, r²SCAN relaxation, 2 runs (spin-polarised): 25 s (12 atoms, 160 k-points, 8 steps) and 67 s (24 atoms, 80 k-points, 4 steps) on 16 vCPUs.", "Our DFT code, r²SCAN single point with band energies (12 atoms, 384 k-points, bands at 190 k-points, spin-polarised): 64 s on 16 vCPUs (Intel Xeon).", "Our DFT code, r²SCAN single point with density of states (12 atoms, 72 k-points, 576-point k-mesh for the density of states, spin-polarised): 31 s on 16 vCPUs (Intel Xeon).", "Our DFT code, r²SCAN+SOC single point with density of states (12 atoms, 72 k-points, 576-point k-mesh for the density of states): 45 s on 16 vCPUs (AMD EPYC).", "Together these used 3.0 vCPU-hours."]}}